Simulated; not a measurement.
{"formula": "C12H28BrN", "space_group": "I-4", "property": "band gap", "method": {"name": "HSE06, without phonons or spin–orbit coupling, but for the values that name the coupling", "program": "dft", "known_error": "In our tests on crystals of molecules or rare-gas atoms, HSE06's gap was 2 to 4.6 eV narrower than our G₀W₀'s and 3.8 narrower than one measured band gap, though 0.3 above one edge of absorption."}, "notes": ["The change that spin–orbit coupling makes to the gap is from HSE06 made self-consistent with it.", "Coordinates of k are in the reciprocal axes of the conventional cell."], "structure": {"cell": {"a": 8.095, "c": 10.469}, "sites": [["C", "8g", 0.0911, 0.1185, 0.9131], ["C", "8g", 0.1329, 0.7597, 0.621], ["C", "8g", 0.2041, 0.2413, 0.9785], ["H", "8g", -0.0048, 0.1821, 0.8593], ["H", "8g", 0.0448, 0.8475, 0.5806], ["H", "8g", 0.0437, 0.8375, 0.1539], ["H", "8g", 0.0624, 0.6544, 0.6576], ["H", "8g", 0.1427, 0.3048, 0.0578], ["H", "8g", 0.1801, 0.1964, 0.2995], ["H", "8g", 0.1776, 0.6871, 0.9843], ["N", "2a", 0, 0, 0], ["Br", "2c", 0, 0.5, 0.25]], "relaxed_in": "r²SCAN+rVV10", "starting_structure": "a measured one from the Crystallography Open Database"}, "values": {"band_gap_eV": 5.53, "gap_type": "direct", "valence_top_at": "Γ", "conduction_bottom_at": "Γ", "least_direct_gap_eV": 5.53, "band_gap_with_spin_orbit_eV": 5.41, "gap_type_with_spin_orbit": "indirect, but nearly direct", "valence_top_with_spin_orbit_at": "near k = (0.25, 0.13, 0.04)", "least_direct_gap_with_spin_orbit_eV": 5.42}, "ground_state": {"method": "r²SCAN+rVV10", "program": "dft", "energy_above_hull_meV_per_atom": 76, "band_gap_eV": 4.69, "magnetic_order": "none"}, "notes_on_the_results": {"notes": ["The remaining notes are on the crystal's structure and ground state.", "Its volume ends 5% smaller than in the measured structure from which it began. The calculation leaves out thermal and zero-point expansion."]}, "run_times": {"this_property": ["HSE06 single point with band energies (42 atoms, 16 k-points, bands at 2 k-points): 18 s on 16 vCPUs (AMD EPYC).", "r²SCAN+SOC single point with band energies (42 atoms, 16 k-points, with a search for the band edges over many further k-points): 12 s on 16 vCPUs (AMD EPYC).", "HSE06+SOC single point with band energies (42 atoms, 16 k-points, bands at 1 k-point): 76 s on 16 vCPUs (AMD EPYC).", "r²SCAN single point (42 atoms, 3×3×3 k-mesh): 10 s on 4 vCPUs (AMD EPYC).", "r²SCAN single point (42 atoms, 5×5×5 k-mesh): 8 s on 16 vCPUs (AMD EPYC).", "r²SCAN single point with band energies (42 atoms, 3×3×3 k-mesh, bands at 35 k-points): 9 s on 16 vCPUs (AMD EPYC).", "r²SCAN single point with band energies (42 atoms, 3×3×3 k-mesh, bands at 3 k-points): 10 s on 4 vCPUs (AMD EPYC).", "Together these used 34 vCPU-minutes."]}}